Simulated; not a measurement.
{"what": "The passage of one Ar atom from the gas through monolayer 1H-WS₂ with one S vacancy in the upper face.", "series": ["Gases through monolayer 1H-WS₂ with one S vacancy in the upper face (the gas changes)", "Ar through openings in monolayer 1H-WS₂ (the opening changes)", "Ar through sheets with one chalcogen vacancy in the upper face (the sheet changes)"], "method": "Plane-wave PAW DFT in VASP 6.6.1, with Gaussian smearing of 0.01 eV, and a correction of the energy for the cell's dipole. Structures, and every value that names no other method, are from r²SCAN+rVV10 on Γ alone, at its own lattice constant. Structures, paths and vibrations are on quicker settings (450 eV, coarser grids and softer datasets), and the values under energies are single points at 500 eV. At each minimum and top the next lower total moment was tried too. So was the next higher, if the free guest and the empty sheet have that much, if moments were opposed, or if the gap for turning a spin was under 1.2 eV. Where a low-lying state had two or more unpaired electrons on separate atoms, one start with those opposed was tried as well. The values of HSE06+D3(BJ), rev-vdW-DF2, RPBE+D3(0) are single points at those structures, from r²SCAN+rVV10's lowest spin state and any of another total within 0.4 eV, and not their own minima or saddles. D3 is added by the library dftd3, with no three-body term. Each value under energies includes the change that r²SCAN+rVV10 gave on a shifted 2×2 k-mesh. The periodic cell is neutral, with one guest, and the sheet free-standing, with no substrate or field. Spin is collinear, with no spin–orbit coupling. Energies are static, with no zero-point or thermal terms, except where they say so.", "search": "The learned potential PET-MAD-S 1.6 proposed the structures. It relaxed the gas from 36 random places and turns within the sheet, each at a fixed height and within 2.0 Å of the defect's middle, and from ten above it. From 3 of the lowest of those in which the gas and the sheet stayed whole, it pulled the gas out to both sides, which gave no whole way through. For its well, r²SCAN+rVV10 also relaxed the gas from just over that middle. Minima were relaxed in r²SCAN+rVV10 with every atom free and the cell fixed. No way was tried on which the gas comes out in pieces or changes atoms with the sheet, and reactions weren't searched for, so a lower route or minimum may exist.", "lab_check": "This kind missed four of its five marks against measurements, in r²SCAN+rVV10, one of them only for want of two rates. The barriers out of bilayer silica's cage for Ar, Kr and Xe are 1% under, 11% over and 22% over those that we infer from release temperatures on Ru (Zhong et al., Adv. Funct. Mater. 29, 1806583), so their rise from Ar to Xe is 57% too steep. Ten wells on graphene are 19% deeper in all than values scaled from graphite's, and neon's twice as deep. Three wells' heights are within 4%. Of twelve measured limits on rates through perfect sheets, ten are met, and for two we have no rate. We found no measured barrier for a known vacancy, boundary or hole, so those are unchecked.", "known_errors": "The search can miss a lower path or minimum. Eight random cases were searched again, harder and from another seed: seven gave the same within 2 meV, and one a top 16% higher. In cells 1.8 times as large, three cases on graphene and h-BN had tops and wells within 7%. The other functionals are at the main one's lattice constant, so part of their spread is strain. In graphene and h-BN, RPBE gains about 0.8 eV for each Å by which the sheet's bonds lengthen in all, which can be most of a low barrier, and rev-vdW-DF2 a third of that. On the chalcogenides that turns the relaxations' noise into up to 0.01 eV, or all of helium's well. ", "definitions": "Energies count from the free, relaxed gas and the empty sheet, unless they say otherwise. The path runs from above the sheet to below it. A height is that of the gas's centre of mass over the sheet's middle plane, as that lies about the opening. A well is a minimum in which the gas is whole, and none of its atoms lies within 1.2 times their covalent radii's sum of one of the sheet's. A minimum that fails that test counts as bonded, but for a noble gas's. The energy that is simply called the well's is that of the lowest before the path's first hump, or where the faces are alike, of any deeper one after its last, whose mirror image would come first. One within the opening is any between the first and last humps, and can lie outside the sheet. The contacts are the shortest, and the tightest for the atoms' covalent radii, and needn't be whole shells. An element's widening is the mean move, away from the gas and within the sheet's plane, of its atom that is nearest to the gas and any up to 0.3 Å further.", "empty_sheet": {"cell": "W27S53", "lattice_constant_A": 3.175, "faces_are_alike": false, "widest_straight_channel_radius_to_the_nuclei_A": 1.76, "cell_moment_muB": 0, "gap_between_the_cells_levels_at_Γ_eV": {"r²SCAN+rVV10": 1.48, "HSE06+D3(BJ)": 1.93}, "about": "It was relaxed from the lowest form that an earlier search, in our DFT code, had found from starts near the plain cut. One whose atoms have hopped to other sites could be lower.", "largest_move_as_the_opening_relaxed_A": 0.13}, "free_gas": {"moment_muB": 0}, "outcome": "There is no barrier to give, as the learned potential found no way on which the gas came through whole and left the sheet's atoms in their places. DFT didn't test that.", "energies": {"well_over_the_free_gas_eV": {"r²SCAN+rVV10": -0.154, "HSE06+D3(BJ)": -0.189, "rev-vdW-DF2": -0.146, "RPBE+D3(0)": -0.159}}, "agreement": {"well_over_the_free_gas": "The 4 functionals span 0.043 eV (28% of r²SCAN+rVV10's value), and agree on the sign."}, "well": {"height_A": 4.07, "from_the_axis_A": 0.03, "closest_contacts_A": ["Ar to W 4.41", "Ar to W 4.42", "Ar to W 4.43", "Ar to S 3.91", "Ar to S 3.92", "Ar to S 3.92"], "bader_charge_e": -0.01, "largest_move_of_a_sheet_atom_A": 0.01, "cell_moment_muB": 0, "gap_between_the_cells_levels_at_Γ_eV": {"r²SCAN+rVV10": 1.48, "HSE06+D3(BJ)": 1.93}}, "structures": {"about": "Cartesian positions in Å, from r²SCAN+rVV10, of the guest and then of 24 of the sheet's atoms about its way.", "cell": [[14.286, 8.248, 0.0], [-14.286, 8.248, 0.0], [0.0, 0.0, 17.0]], "empty": ["W 3.14 -1.81 -0.03", "W 1.52 0.88 -0.08", "S 3.08 0.00 1.52", "S 3.16 0.02 -1.60", "W 4.74 0.92 0.00", "W -1.52 0.88 -0.08", "S 0.00 0.00 -1.69", "W -3.16 3.65 0.00", "S -1.54 2.66 1.52", "S -1.60 2.73 -1.60", "W 0.00 3.63 -0.03", "S 1.54 2.66 1.52", "S 1.60 2.73 -1.60", "W 3.16 3.65 0.00", "W -1.58 -4.56 0.00", "W -3.14 -1.81 -0.03", "S -1.54 -2.66 1.52", "S -1.56 -2.75 -1.60", "W 1.58 -4.56 0.00", "W 0.00 -1.75 -0.08", "S 1.54 -2.66 1.52", "S 1.56 -2.75 -1.60", "S -3.08 0.00 1.52", "S -3.16 0.02 -1.60"], "well": ["Ar 0.03 0.00 3.97", "W 3.14 -1.81 -0.03", "W 1.52 0.88 -0.09", "S 3.07 0.00 1.52", "S 3.17 0.02 -1.60", "W 4.74 0.92 0.00", "W -1.52 0.87 -0.09", "S 0.00 0.00 -1.70", "W -3.16 3.65 0.00", "S -1.54 2.66 1.52", "S -1.60 2.73 -1.60", "W 0.00 3.63 -0.03", "S 1.54 2.66 1.52", "S 1.60 2.73 -1.60", "W 3.16 3.65 0.00", "W -1.58 -4.56 0.00", "W -3.14 -1.81 -0.03", "S -1.54 -2.66 1.52", "S -1.57 -2.75 -1.60", "W 1.58 -4.56 0.00", "W 0.00 -1.75 -0.09", "S 1.54 -2.66 1.52", "S 1.57 -2.75 -1.60", "S -3.07 0.00 1.52", "S -3.17 0.02 -1.60"]}, "run_times": ["r²SCAN+rVV10 relaxations of the perfect sheet's unit in VASP, at eight lattice constants (3 atoms): 508 s on 32 vCPUs (AMD EPYC).", "r²SCAN+rVV10 relaxation in VASP, with any trials of other spin states, 4 runs (80 to 81 atoms): 297 to 2,004 s each on 32 vCPUs (Intel Xeon).", "a search for resting places and paths, by the learned potential PET-MAD-S 1.6 (81 atoms): 368 s on 8 vCPUs (AMD EPYC).", "single points in VASP, with any trials of other spin states, by r²SCAN+rVV10, rev-vdW-DF2, RPBE+D3(0), 2 runs (80 to 81 atoms): 2,289 to 2,996 s each on 16 vCPUs (AMD EPYC, Intel Xeon).", "single points in VASP, with any trials of other spin states, by r²SCAN+rVV10, HSE06+D3(BJ), 2 runs (80 to 81 atoms): 2,451 to 2,567 s each on 32 vCPUs (AMD EPYC).", "single points in VASP, with any trials of other spin states, by r²SCAN+rVV10, rev-vdW-DF2, RPBE+D3(0) (1 atoms): 261 s on 8 vCPUs (AMD EPYC).", "single points in VASP, with any trials of other spin states, by r²SCAN+rVV10, HSE06+D3(BJ) (1 atoms): 161 s on 8 vCPUs (AMD EPYC).", "single points in VASP, with any trials of other spin states, by r²SCAN+rVV10 (1 atoms): 88 s on 8 vCPUs (AMD EPYC)."]}